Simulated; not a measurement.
{"formula": "RbLaF4", "space_group": "P4/mmm", "property": "Bader charges", "method": {"name": "r²SCAN, with Bader's analysis of the density", "program": "our DFT code", "known_error": "In our tests on over 100 crystals, our DFT code's and VASP's mean charges of an element differed by 0.01 e in the median, and by about 0.3 e at most, in perchlorates, where our DFT code's match a calculation with all the electrons."}, "notes": ["A Bader charge is not an oxidation state: in a salt it's usually smaller, and in an alloy it also counts how the atoms share the space.", "Our own script averages the atoms' charges, and gives any maximum of the density on a bond between two like atoms of a non-metal or metalloid to those atoms.", "The remaining notes are on the crystal's structure and ground state.", "The gap of a halide in r²SCAN is typically 25 to 35% too narrow, by our tests."], "structure": {"cell": {"a": 4.097, "c": 6.542}, "sites": [["Rb", "1a", 0, 0, 0], ["La", "1d", 0.5, 0.5, 0.5], ["F", "4i", 0, 0.5, 0.2962]], "relaxed_in": "r²SCAN", "starting_structure": "a calculated one from the Alexandria database"}, "values": {"mean_charges_e": {"Rb": 0.91, "La": 2.37, "F": -0.82}, "mean_basin_volumes_Å3": {"Rb": 24.6, "La": 18.3, "F": 15.7}}, "ground_state": {"method": "r²SCAN", "program": "our DFT code", "energy_above_hull_meV_per_atom": 24, "magnetic_order": "none"}, "notes_on_the_results": {"notes": ["The basins leave out 4% of the cell, where the density is under 0.001 electrons per bohr³.", "The remaining notes are on the crystal's structure and ground state.", "The crystal lies 24 meV per atom above another structure of this formula, a measured one (COD 4328355) in space group Pnma."]}, "run_times": {"this_property": ["Our DFT code, r²SCAN single point with Bader charges (6 atoms, 384 k-points): 6 s on 4 vCPUs (Intel Xeon)."]}}